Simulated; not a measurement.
{"formula": "Fr2MnCl6", "space_group": "Fm-3m", "property": "Bader charges", "method": {"name": "r²SCAN+U+rVV10 (U = 1.7 eV on Mn), with Bader's analysis of the density", "program": "our DFT code", "known_error": "In our tests on over 100 crystals, our DFT code's and VASP's mean charges of an element differed by 0.01 e in the median, and by about 0.3 e at most, in perchlorates, where our DFT code's match a calculation with all the electrons."}, "notes": ["A Bader charge is not an oxidation state: in a salt it's usually smaller, and in an alloy it also counts how the atoms share the space.", "Our own script averages the atoms' charges, and gives any maximum of the density on a bond between two like atoms of a non-metal or metalloid to those atoms.", "The values leave out spin–orbit coupling.", "The remaining notes are on the crystal's structure and ground state.", "Nearly all the compounds of Fr from which the hull is built are copies of like elements' compounds, so a missing competing phase is likelier than usual.", "In our tests on five chlorides and bromides, the gap in r²SCAN with a U was up to 1.5 eV too narrow.", "r²SCAN+U+rVV10 can choose the wrong magnetic order, or give one to a crystal that really has none."], "structure": {"cell": {"a": 10.272}, "sites": [["Fr", "8c", 0.25, 0.25, 0.25], ["Mn", "4a", 0, 0, 0], ["Cl", "24e", 0.224, 0, 0]], "relaxed_in": "r²SCAN+U+rVV10 (U = 1.7 eV on Mn)", "starting_structure": "a guess, made by putting other elements into another crystal's structure, with its cell estimated from like compounds, by learned potentials and a fit to DFT's volumes"}, "values": {"mean_charges_e": {"Fr": 0.89, "Mn": 1.67, "Cl": -0.57}, "mean_basin_volumes_Å3": {"Fr": 39.0, "Mn": 8.4, "Cl": 30.2}}, "ground_state": {"method": "r²SCAN+U+rVV10", "program": "our DFT code", "energy_above_hull_meV_per_atom": 0, "magnetic_order": "antiferromagnetic"}, "notes_on_the_results": {"notes": ["The remaining notes are on the crystal's structure and ground state.", "The spins lie 7.3 Å or more apart and hardly couple, so they would be paramagnetic at all but the lowest temperatures."]}, "run_times": {"this_property": ["Our DFT code, r²SCAN+U+rVV10 single point with Bader charges (18 atoms, 108 k-points, spin-polarised): 33 s on 16 vCPUs (Intel Xeon)."]}}